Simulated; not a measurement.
{"formula": "BaMoO4", "space_group": "I4_1/a", "property": "point defect", "of": {"defect": "Nb on Mo's site"}, "method": {"name": "HSE06 supercell at one k-point, with the atoms held where r²SCAN left them after a search in PBEsol, and corrected for its size", "program": "VASP 6.6.1, with our DFT code for the band gap and the permittivities, and pydefect 0.10.1 for the correction", "known_error": "Only two deep acceptors' levels were checked, which were 0.06 and 0.13 eV deeper than measured; it binds localised holes less deeply than our study in r²SCAN, by up to 2 eV in the widest gaps."}, "notes": ["Charges from +3 to −1 were calculated, in a supercell of 60 atoms whose images lie 10.9 Å apart. There, at one mean-value k-point, away from Γ, VASP relaxed 17 defect structures with PBEsol, and then, with r²SCAN, the best at each charge that the defect held. A relaxation stops, often at its first step in the second functional, once it is predicted to gain under 4 meV more in the first or 8 meV in the second, and that gain is counted. One that runs out of steps may have up to 50 meV left. The size correction (after Kumagai and Oba) uses a static permittivity of 8.0 to 10.2 by axis.", "This Nb has no valence electron left to give once the defect's charge is −1, so at +1 the further holes are on the host's atoms, some of which may have formed a new bond. Only the nearest neighbours are listed, so longer bonds may be left out.", "In such a compound of Mo, HSE06's gap may be too wide as well as too narrow, and the levels' depths err with it.", "The remaining notes are on the crystal's structure and ground state.", "In a wide-gap oxide of Ti, V, Nb, Ta, Mo or W, the gap in r²SCAN is typically 0 to 15% below the measured edge of absorption, by our tests."], "caution": "Some of these results are doubtful; see the notes after them.", "values": {"host_band_gap_eV": 5.58, "stable_charges": [2, 1, -1], "transition_levels": [{"charges": "+2/+1", "above_valence_band_eV": 0.88, "below_conduction_band_eV": 4.71}, {"charges": "+1/-1", "above_valence_band_eV": 1.62, "below_conduction_band_eV": 3.97}]}, "structure": {"origin_choice": 2, "cell": {"a": 5.616, "c": 12.758}, "sites": [["Ba", "4a", 0, 0.25, 0.125], ["Mo", "4b", 0, 0.25, 0.625], ["O", "16f", 0.1208, 0.0177, 0.7025]], "relaxed_in": "r²SCAN", "starting_structure": "a measured one from the Crystallography Open Database"}, "ground_state": {"method": "r²SCAN", "program": "our DFT code", "energy_above_hull_meV_per_atom": 0, "magnetic_order": "none"}, "notes_on_the_results": {"notes": ["VASP then ran HSE06 on five of the defect's structures and on the perfect cell, with the atoms held. Those are the states that were stable in r²SCAN or might become so, and the hybrid hasn't tested any other charge. The valence-band top is the perfect cell's highest level, moved by r²SCAN's step from its k-point to the true top, and the gap of 5.6 eV is HSE06's by our DFT code.", "As the Fermi level rises through the gap, the defect's charge goes from +2 to +1, then −1. (+2/+1) lies 0.88 eV above the valence-band top and 4.71 eV below the conduction-band bottom. (+1/−1) lies 1.62 eV above the valence-band top and 3.97 eV below the conduction-band bottom. It takes more than one electron at once (negative U), and there the charge 0 lies 0.24 eV higher.", "Counting from the valence-band top, the study from r²SCAN's energies, in the same gap, has (+2/+1) at 0.92 eV; (+1/0) unsettled at 1.18 eV; (0/−1) at 1.82 eV. That study's energy at a charge of 0 isn't plain r²SCAN's, whose self-interaction tends to spread a carrier. The trapped hole's energy is taken from its orbital, as calculated in the same structure without that carrier.", "At a charge of −1, it has 4 O at 1.87 Å, where Mo had 4 O at 1.77 Å. At a charge of +1, it has 5 O at 1.82 to 2.11 Å, where Mo had 4 O at 1.77 Å, and lies 0.6 Å off the site, and 2 O atoms have moved 0.7 to 0.9 Å off their sites. At a charge of +2, with one unpaired electron and 88% of the atoms' spin on two O, it has 5 O at 1.78 to 2.12 Å, where Mo had 4 O at 1.77 Å, and lies 0.9 Å off the site, and one O atom has moved 1.5 Å off its site.", "At a charge of +2, HSE06 leaves a force of 1.5 eV/Å, net of any in the perfect cell, on an atom, so that state might gain up to some tenths of an eV by relaxing. With self-interaction taken out, the study in r²SCAN traps a hole 1.82 eV from the valence-band top, at a charge of 0. Methods can differ by half an eV or more on such a carrier, even on one structure.", "At a charge of +3 at least one starting structure didn't settle, or rearranged the whole cell, and is left out. Where Nb has a partly filled d or f shell, its levels are less sure, since its structures and spins are r²SCAN's, and a hybrid too can misplace such a shell.", "The remaining notes are on the crystal's structure and ground state.", "Learned potentials relaxed some other structures of this formula and put them higher, and DFT didn't calculate them, so one may still be lower."]}, "run_times": {"this_property": ["Our DFT code, r²SCAN single point (12 atoms, 4×4×4 k-mesh): 4 s on 4 vCPUs (AMD EPYC).", "Our DFT code, HSE06 single point with band energies (12 atoms, 32 k-points, bands at 1 k-point): 16 s on 16 vCPUs (AMD EPYC).", "Our DFT code, r²SCAN single point with band energies (12 atoms, 5×5×5 k-mesh, bands at 4 k-points): 7 s on 4 vCPUs (Intel Xeon).", "Our DFT code, r²SCAN DFPT Γ-point phonons, permittivity and Born charges with their ground state (12 atoms, 4×4×4 k-mesh, 4×4×4 k-mesh for the density and further k-points of its own for the field's response): 12 s on 16 vCPUs (AMD EPYC).", "pydefect, finite-size charge corrections, 26 runs: 1 to 3 s each on 4 vCPUs, summing to 56 s.", "Its runs, timed or not, include those on the perfect crystal, and the semilocal search for the defect's structures."]}}